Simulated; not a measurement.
{"reaction": "BBr → B + Br", "what": "Loss of Br from boron monobromide as a radical, in the gas", "about": "Each species is calculated as one uncharged molecule in vacuum, in its lowest form found, whatever its form in a real solid, liquid or vapour. Molecules are chosen to fill series, and some have never been made.", "series": ["Loss of Br from MBr as a radical, in the gas", "Loss of X from BX as a radical, in the gas", "Loss of Br from BBrₙ as a radical, in the gas"], "method": {"program": "The DFT code, in Gaussian basis sets, with all electrons and scalar relativity (X2C).", "structures": "Shapes, conformers and spins were searched with the learned potential OrbMol-v2. The lowest few of each spin were then relaxed in PBE0-D3(BJ), which also gave the harmonic vibrations. That used x2c-TZVPPall on C and H, and the energies' basis on other atoms.", "energies": "Single points on those structures, each with a search for lower electronic states, in x2c-TZVPPall (quadruple zeta from K on) with added diffuse functions, and with no counterpoise correction. Open shells are unrestricted, and so is a singlet where that lowers it. Each species has the spin that is lowest in ωB97M-V, which is the main method. ωB97M(2) is a double hybrid.", "CCSD(T)": "On restricted Hartree–Fock orbitals, in x2c-TZVPPall, plus MP2's change on going to x2c-QZVPPall with added diffuse functions. Hf to Hg instead have cc-pwCVTZ-PP and cc-pwCVQZ-PP, with core potentials. The valence is correlated, with any shells just under it, and the rest is frozen. It isn't extrapolated to a complete basis.", "thermal_terms": "An ideal gas at 1 bar, of rigid rotors with PBE0-D3(BJ)'s unscaled harmonic vibrations. The entropy of modes under about 100 cm⁻¹ is damped by Grimme's formula. Only one conformer counts, so entropies and free energies of floppy molecules are rough. All the methods share these terms, and the spin–orbit shift.", "charges_and_bond_orders": "Intrinsic charges and spin populations come from the DFT code's own form of intrinsic atomic orbitals, and bond orders are Wiberg–Mayer indices in similar orbitals.", "spin_orbit_coupling": "Only degenerate radicals' first-order lowering is counted, from their PBE0 orbitals, or for a free atom from the DFT code's built-in PBE atom."}, "check_against_measurements": "This reaction counts as unchecked, as the check had too few cases like it. On 36 measured main-group bond enthalpies (nearly all to H, halogens or alkyls, and none of them to Ga or In), ωB97M-V is off by a mean of 10 kJ/mol (3.1%), and passes the marks that were set beforehand.", "check_of_the_search": "Of 139 random reactions that were searched again, with 2.5 times the effort and other random starts, 0 of 263 species and 2 of 32 saddles came out over 4 kJ/mol lower. The largest fall in a barrier was 41 kJ/mol (13%). The reaction enthalpies moved by a mean of 0.1 kJ/mol (0.04%). That leaves out 1 whose repeat hadn't ended.", "products_less_reactants": {"enthalpy_at_298_K_kJ_per_mol": {"ωB97M-V": 424.0, "PBE0-D3(BJ)": 427.7, "r²SCAN-D4": 430.1, "ωB97M(2)": 426.7, "CCSD(T)": 420.6}, "agreement": "The 5 values agree on its sign. They span 9 kJ/mol, or 2% of ωB97M-V's.", "its_parts_kJ_per_mol": {"ωB97M-V electronic energy": 440.1, "spin–orbit shift": -15.6, "PBE0-D3(BJ) zero-point energy": -4.1, "heating to 298 K": 3.5}, "PBE0-D3(BJ)_entropy_at_298_K_J_per_mol_K": 104, "ωB97M-V_Gibbs_energy_at_1_bar_kJ_per_mol": {"298 K": 393, "500 K": 372, "700 K": 350}, "D3(BJ)_dispersion's_part_of_PBE0's_value_kJ_per_mol": 2.6}, "the_broken_bond_in_PBE0-D3(BJ)": {"ligand": "Br", "distances_Å": {"B–Br": 1.889}, "bond_order": 1.64, "relaxed_force_constant_N_per_m": 266, "ligand's_intrinsic_charge_e": 0.08, "ligand's_Bader_charge_e": -0.66, "electronic_energy_to_part_the_unrelaxed_fragments_kJ_per_mol": 443, "their_relaxation_afterwards_kJ_per_mol": {"the rest": 0, "the ligand": 0}}, "ceilings_on_the_rate": {"method": "A rough ceiling, as no path was searched: the equilibrium constant, times the rate at which the two products would rejoin if every collision of hard spheres 5 Å across did so, and at most kT/h. A barrier to rejoining, a change of spin or the need to line up makes the real rate lower, perhaps by powers of ten. It's the forward rate alone, in the high-pressure limit, so a small molecule at a reactor's pressure can be far slower, and a surface far faster. The rates aren't checked against measurements, and an error of 10 kJ/mol changes one 8-fold at 300 °C. The methods share their entropies, whose error can be tenfold too, and isn't in the spread.", "200 °C": {"log10_of_the_rate_per_s": {"ωB97M-V": -31.3, "PBE0-D3(BJ)": -31.7, "r²SCAN-D4": -31.9, "ωB97M(2)": -31.6, "CCSD(T)": -30.9}, "spread_across_methods_in_powers_of_ten": 1.0, "in_ωB97M-V": {"set_by": "the products' parting", "ΔH_kJ_per_mol": 425, "log10_of_the_prefactor_of_exp(−ΔH/RT)_per_s": 15.7}}, "300 °C": {"log10_of_the_rate_per_s": {"ωB97M-V": -23.1, "PBE0-D3(BJ)": -23.5, "r²SCAN-D4": -23.7, "ωB97M(2)": -23.4, "CCSD(T)": -22.8}, "spread_across_methods_in_powers_of_ten": 0.9, "in_ωB97M-V": {"set_by": "the products' parting", "ΔH_kJ_per_mol": 426, "log10_of_the_prefactor_of_exp(−ΔH/RT)_per_s": 15.7}}, "400 °C": {"log10_of_the_rate_per_s": {"ωB97M-V": -17.4, "PBE0-D3(BJ)": -17.7, "r²SCAN-D4": -17.8, "ωB97M(2)": -17.6, "CCSD(T)": -17.1}, "spread_across_methods_in_powers_of_ten": 0.7, "in_ωB97M-V": {"set_by": "the products' parting", "ΔH_kJ_per_mol": 427, "log10_of_the_prefactor_of_exp(−ΔH/RT)_per_s": 15.7}}}, "species": [{"species": "BBr", "name": "boron monobromide", "formula": "BBr", "spin": "singlet", "spins_tried": ["singlet", "triplet"], "starts_relaxed": {"by the learned potential": 14, "by DFT, until clearly higher": 2}, "in_PBE0-D3(BJ)": {"bonds_to_the_centre": [{"ligand": "Br", "count": 1, "distances_Å": {"B–Br": 1.889}, "bond_order": 1.64, "relaxed_force_constant_N_per_m": 266, "ligand's_intrinsic_charge_e": 0.08}], "centre's_charge_e": {"intrinsic": -0.08, "Bader": 0.66}, "dipole_moment_D": 1.5, "highest_filled_level_eV": -7.4, "orbital_gap_eV": 5.3, "zero_point_energy_kJ_per_mol": 4.1, "entropy_at_298_K_J_per_mol_K": 225, "strongest_harmonic_infrared_bands_[cm⁻¹,km/mol]": [[689, 206]], "atoms_Å": "B 0.000 0.000 0.000; Br -1.456 0.583 1.053"}}, {"species": "B", "name": "boron atom", "formula": "B", "spin": "doublet", "⟨S²⟩_in_ωB97M-V": 0.751, "spins_tried": ["doublet", "quartet"], "in_PBE0-D3(BJ)": {"centre's_intrinsic_spin_population": 1.0, "dipole_moment_D": 0.0, "highest_filled_level_eV": -5.36, "orbital_gap_eV": 2.91, "zero_point_energy_kJ_per_mol": 0.0, "entropy_at_298_K_J_per_mol_K": 153, "atoms_Å": "B 0.000 0.000 0.000"}}, {"species": "Br", "name": "bromine atom", "formula": "Br", "smiles": "[Br]", "spin": "doublet", "⟨S²⟩_in_ωB97M-V": 0.752}], "run_times": ["search over shapes, conformers and spins, with the learned potential OrbMol-v2 (2 atoms): 12 s on 4 vCPUs (AMD EPYC).", "PBE0-D3(BJ) relaxations and vibrations, in the DFT code, 3 runs (1 to 2 atoms): 5 to 25 s each on 4 vCPUs (AMD EPYC, Intel Xeon).", "single points in four functionals, with PBE0's charges and bond orders, in the DFT code, 3 runs (1 to 2 atoms): 4 to 23 s each on 4 vCPUs (AMD EPYC, Intel Xeon).", "CCSD(T) in a triple-zeta basis, and MP2 in a quadruple-zeta one, in the DFT code, 3 runs (1 to 2 atoms): 4 to 6 s each on 4 vCPUs (AMD EPYC).", "PBE0-D3(BJ) single points of the two unrelaxed fragments, in the DFT code (1 atoms): 5 s on 4 vCPUs (AMD EPYC)."]}